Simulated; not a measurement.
{"formula": "Rh3TeBr7", "space_group": "P3m1", "property": "refractive index and optical absorption", "method": {"name": "r²SCAN+rVV10 by independent particles, moved to HSE06's gap, without excitons, local fields, phonons or spin–orbit coupling", "program": "dft", "known_error": "In our tests on 54 crystals with direct gaps over 1.2 eV, it missed the refractive index measured below the gap by 3% on average, while Abbe numbers were about a quarter too high, and absorption near the edge was often only half the measured."}, "notes": ["Local fields would lower the index and the absorption most for light polarised perpendicular to its layers. In our tests on four layered semiconductors, that index less the one within the layers was 0.2 to 0.6 too high, so a large birefringence may be half the real one, and a small one many times too small or of the wrong sign. If p, d or f levels of Te form a band edge, spin–orbit coupling mixes them, which can brighten a weak or forbidden transition, though not one that parity forbids.", "The onsets share the error of HSE06's gap. In our tests on 13 compounds of Ru, Rh or Os without moments, to which it gave under 2.3 eV, HSE06's gap was always wider than the measured one, by 0.35 eV on average.", "Coordinates of k are in the reciprocal axes of the conventional cell.", "The remaining notes are on the crystal's structure and ground state.", "In our tests on compounds of Rh, Ir, Pd, Pt or Au with oxygen or a halogen, the gap in r²SCAN+rVV10 was typically 30 to 50% narrower than HSE06's, which may itself be too wide."], "caution": "Some of these results are doubtful; see the notes after them.", "values": {"refractive_index_at_long_wavelengths": 2.68, "electronic_permittivity": 7.2, "refractive_index_at_589_nm": 3.19, "refractive_index_at_589_nm_by_polarisation": {"across c": 3.27, "along c": 3.03}, "birefringence_at_long_wavelengths": 0.217, "birefringence_at_589_nm": 0.232, "abbe_number": null, "onset_of_direct_absorption_at_1_per_μm_eV": 2.19, "onset_above_band_gap_eV": 0.1, "onset_of_direct_absorption_at_10_per_μm_eV": 2.42, "direct_absorption_at_589_nm_per_μm": 0, "efficiency_of_an_ideal_solar_cell_0.5_μm_thick_by_direct_absorption_percent": 17.7}, "structure": {"cell": {"a": 7.408, "c": 5.971}, "sites": [["Rh", "3d", 0.1669, 0.8331, 0], ["Te", "1a", 0, 0, 0.2369], ["Br", "1b", "1/3", "2/3", 0.7377], ["Br", "3d", 0.4926, 0.5074, 0.226], ["Br", "3d", 0.8402, 0.1598, 0.7719]], "relaxed_in": "r²SCAN+rVV10", "starting_structure": "a calculated one, made by putting other elements into a structure from the Materials Project or the Crystallography Open Database and relaxing it with the learned potential PET-OMat"}, "ground_state": {"method": "r²SCAN+rVV10", "program": "dft", "energy_above_hull_meV_per_atom": 11, "magnetic_order": "none"}, "notes_on_the_results": {"notes": ["Every transition is moved up by 0.94 eV, which makes the least direct gap 2.19 eV, as in HSE06. The band gap in HSE06 is 2.09 eV, and without phonons nothing is absorbed between the two.", "The transition across r²SCAN+rVV10's least direct gap, at a point near k = (0, 0.47, 0.37), is weak: its Kane energy 2|p|²/m is 0.15 eV, as a mean over polarisations (0.04 across c and 0.36 along c). The first transition at that point whose mean Kane energy is 1 eV or more lies 1.73 eV higher.", "The polarisations' onsets lie close together: their spread, from where one reaches 1 per μm to where all do, is 0.02 eV.", "Up to 9 eV, the mean ε₂, smoothed by 0.1 eV, has peaks of 10 at 3.6 eV and 6.1 at 5.4 eV.", "The mean index rises by 0.2455 from 656 to 486 nm, for an Abbe number of 9.0, which doesn't count, since the crystal absorbs at or near those wavelengths.", "Sunlight (AM1.5G) offers 12.6 mA/cm² above the band gap of 2.09 eV, of which a film 500 nm thick on a mirror, with no reflection at its front, absorbs 10.7 by direct transitions. With only the radiative loss of a perfect absorber with that gap, a film's efficiency would be 17.7%.", "Spin–orbit coupling, which is left out, narrows the least direct gap by 0.07 eV, and may move the onsets by as much."]}, "run_times": {"this_property": ["HSE06 single point with band energies (11 atoms, 80 k-points, bands at 8 k-points): 1.9 min on 16 vCPUs (Intel Xeon).", "r²SCAN+rVV10 single point with independent-particle optics (11 atoms, 80 k-points, 125 bands, k·p interpolation between the k-points): 1.9 min on 4 vCPUs (Intel Xeon).", "r²SCAN+rVV10 single point with independent-particle optics (11 atoms, 80 k-points, 1 k-point for the optics, 32 empty bands): 73 s on 4 vCPUs (Intel Xeon).", "Together these used 43 vCPU-minutes."]}}